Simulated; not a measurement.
{"formula": "Cu3AsS4", "space_group": "Pmn2_1", "property": "Seebeck coefficient against doping and temperature", "of": {"carriers": "electrons"}, "method": {"name": "Boltzmann equation at a constant relaxation time, on HSE06's bands with spin–orbit coupling, as our own script fitted them to its levels and r²SCAN's", "program": "The DFT code and BoltzTraP2 26.3.1", "known_error": "In our tests on 16 doped crystals with gaps under 1 eV in r²SCAN, it missed 66 measured coefficients by 20 μV/K in the median, and nine in ten by under 70."}, "notes": ["BoltzTraP2 interpolated the bands from 170 k-points that symmetry leaves distinct, and misses further points near the edges by about 2 meV.", "Each mass is that of one parabolic band with as many electrons and the same conductivity or Seebeck coefficient. Those are of the electrons alone, and count the undoped crystal's own among them.", "The values without an axis are for grains of all orientations side by side.", "While one sign of carrier conducts, the coefficient depends on how the relaxation time changes with energy, and not on its length. The second set of values has scattering in proportion to the density of states, which in doped crystals missed measurements by more, nearly always falling short, and sometimes had the wrong sign.", "Doping only moves the Fermi level in the static crystal's bands, which is crude at 10²¹ per cm³. Phonon drag and polarons are left out, and whether the crystal can be so doped or so heated isn't calculated.", "The remaining notes are on the crystal's structure and ground state.", "r²SCAN puts Cu's and Ag's filled d levels too high, so such a compound's gap is typically 0.6 to 1.1 eV too narrow, and can close."], "caution": "Some of these results are doubtful; see the notes after them.", "structure": {"cell": {"a": 7.373, "b": 6.407, "c": 6.127}, "sites": [["Cu", "2a", 0, 0.1595, 0], ["Cu", "4b", 0.2494, 0.3285, 0.5047], ["As", "2a", 0, 0.83, 0.498], ["S", "2a", 0, 0.1575, 0.3719], ["S", "2a", 0, 0.8268, 0.8646], ["S", "4b", 0.2489, 0.6626, 0.3747]], "relaxed_in": "r²SCAN", "starting_structure": "a measured one from the Crystallography Open Database"}, "values": {"net_doping_per_cm3": [1e+18, 1e+19, 1e+20, 1e+21], "seebeck_coefficient_microvolt_per_K": {"300 K": [-412, -244, -124, -53], "600 K": [-591, -396, -223, -95], "900 K": [-539, -476, -288, -126]}, "seebeck_coefficient_with_scattering_by_density_of_states_microvolt_per_K": {"300 K": [-264, -87, -17, -11], "600 K": [-423, -230, -72, -11], "900 K": [-461, -323, -142, -27]}, "seebeck_coefficient_by_axis_microvolt_per_K": {"a": {"300 K": [-435, -264, -136, -63], "600 K": [-615, -420, -244, -111], "900 K": [-595, -499, -310, -142]}, "b": {"300 K": [-393, -223, -97, -21], "600 K": [-546, -351, -176, -52], "900 K": [-413, -423, -237, -82]}, "c": {"300 K": [-400, -237, -125, -45], "600 K": [-584, -390, -218, -79], "900 K": [-515, -463, -275, -106]}}, "conductivity_over_relaxation_time_1e18_per_ohm_m_s": {"300 K": [0.084, 0.75, 5.4, 29], "600 K": [0.048, 0.47, 4.1, 26], "900 K": [0.041, 0.33, 3.1, 23]}, "conductivity_over_relaxation_time_by_axis_1e18_per_ohm_m_s": {"a": {"300 K": [0.1, 0.94, 7.6, 51], "600 K": [0.069, 0.68, 6.2, 47], "900 K": [0.064, 0.53, 5.1, 42]}, "b": {"300 K": [0.069, 0.59, 3.6, 9.8], "600 K": [0.03, 0.29, 2.3, 8.9], "900 K": [0.022, 0.17, 1.5, 7.5]}, "c": {"300 K": [0.082, 0.71, 4.9, 27], "600 K": [0.044, 0.43, 3.7, 23], "900 K": [0.036, 0.29, 2.7, 18]}}, "undoped_seebeck_coefficient_microvolt_per_K": {"600 K": -245, "900 K": -79}, "undoped_seebeck_coefficient_with_scattering_by_density_of_states_microvolt_per_K": {"600 K": -559, "900 K": -270}, "undoped_seebeck_coefficient_by_axis_microvolt_per_K": {"a": {"600 K": -323, "900 K": -222}, "b": {"600 K": -61, "900 K": 154}, "c": {"600 K": -274, "900 K": -29}}, "undoped_conductivity_over_relaxation_time_1e18_per_ohm_m_s": {"600 K": 0.00051, "900 K": 0.022}, "undoped_conductivity_over_relaxation_time_by_axis_1e18_per_ohm_m_s": {"a": {"600 K": 0.0007, "900 K": 0.032}, "b": {"600 K": 0.00037, "900 K": 0.015}, "c": {"600 K": 0.00045, "900 K": 0.021}}, "undoped_carriers_of_each_sign_per_cm3": {"600 K": 6600000000000000.0, "900 K": 3.8e+17}, "fermi_level_above_the_conduction_band_bottom_eV": {"300 K": [-0.04, 0.02, 0.11, 0.26], "600 K": [-0.19, -0.07, 0.06, 0.24], "900 K": [-0.37, -0.2, -0.02, 0.21]}, "conductivity_mass_in_electron_masses": {"300 K": [0.34, 0.38, 0.52, 0.97], "600 K": [0.59, 0.6, 0.69, 1.1], "900 K": [0.85, 0.86, 0.91, 1.2]}, "seebeck_mass_in_electron_masses": {"300 K": [0.53, 0.65, 1.0, 1.8], "600 K": [1.1, 1.1, 1.3, 1.7], "900 K": [1.4, 1.4, 1.4, 1.6]}, "highest_power_factor_over_relaxation_time_1e10_W_per_m_K2_s": {"300 K": 9.7, "600 K": 26, "900 K": 38}, "doping_at_that_power_factor_per_cm3": {"300 K": 5e+20, "600 K": 5e+20, "900 K": 6e+20}, "seebeck_coefficient_at_that_power_factor_microvolt_per_K": {"300 K": -74, "600 K": -132, "900 K": -163}, "with_a_coefficient_of_at_least_100_microvolt_per_K": {"highest_power_factor_over_relaxation_time_1e10_W_per_m_K2_s": {"300 K": 8.8}, "doping_at_that_power_factor_per_cm3": {"300 K": 2e+20}, "seebeck_coefficient_at_that_power_factor_microvolt_per_K": {"300 K": -100}}, "gap_of_these_bands_eV": 0.94}, "ground_state": {"method": "r²SCAN", "program": "dft", "energy_above_hull_meV_per_atom": 24, "magnetic_order": "none"}, "notes_on_the_results": {"notes": ["The bands are r²SCAN's, corrected by a fit to HSE06's own levels at 50 k-points. Near the edges the fit misses a point that is left out of it by about 9 meV, on average.", "The bands have a gap of 0.94 eV, against a gap of 0.16 eV in r²SCAN with spin–orbit coupling.", "Within 0.3 eV of their bottom, the conduction bands have minima at Γ (one valley), at a point near k = (0, 0, 0.35) (2 valleys, 0.06 eV higher), at the zone-boundary point k = (0, 0, 0.5) (one valley, with one spin, 0.17 eV higher) and at the zone-boundary point k = (0, 0.5, 0.5) (one valley, with one spin, 0.30 eV higher). Here k is in the reciprocal axes of the conventional cell. Near the valence band's top the fit misses one of HSE06's own levels by 28 meV. Near the conduction band's bottom the fit misses one of HSE06's own levels by 27 meV, so a valley there may be only the fit's, and the electrons' masses and coefficients may be well off. Valleys with a barrier of under 15 meV between them count as one. Where the coupling parts the spins, a valley that is named for a point may lie beside it.", "The undoped crystal's own electrons and holes change the coefficient by 10 μV/K or more up to 10¹⁸ per cm³ at 900 K, and the second set's often at heavier doping and lower temperature too. Those values hang on the gap, and on giving electrons and holes the same relaxation time.", "The undoped values hang on the gap, and the coefficient above all on the assumption that electrons and holes have the same relaxation time. At 600 K they hold only for a perfect crystal, since a real one's defects can outnumber so few carriers. At 300 K the gap is too wide for the sums to give them.", "The highest power factor is sought among the dopings of 10¹⁷ to 10²¹ per cm³ that give the coefficient the carriers' own sign, and leave the Fermi level within 0.5 eV of the gap. At 300 K its coefficient is under 100 μV/K in size, so the carriers' own conduction of heat would leave a poor thermoelectric."]}, "run_times": {"this_property": ["r²SCAN+SOC single point with band energies, 9 runs (16 atoms, 72 k-points): from 30 s (bands at 5 k-points) to 65 s (bands at 45 k-points) on 16 vCPUs (AMD EPYC), summing to 6.8 min.", "Gaussian-process model of a hybrid's correction to the bands, 4 runs: 1 to 3 s each on 4 vCPUs (Intel Xeon), summing to 8 s.", "HSE06+SOC single point with band energies, 7 runs (16 atoms, 3×3×3 k-mesh, bands at 6 k-points, light settings): 1.8 to 5.0 min each on 32 vCPUs, summing to 20 min.", "BoltzTraP2, band interpolation and Boltzmann transport (16 atoms, 16 bands, 170 irreducible k-points): 13 s on 4 vCPUs (Intel Xeon).", "BoltzTraP2, band interpolation and search for valleys (16 atoms, 16 bands, 170 irreducible k-points): 9 s on 4 vCPUs (Intel Xeon).", "Together these used 12 vCPU-hours."]}}